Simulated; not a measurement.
{"formula": "Ag3Fe(CN)6", "space_group": "P-31m", "property": "band gap and magnetic moments under pressure", "method": {"name": "r²SCAN, from cells of slightly less and more volume with the shape and atoms relaxed, at 0 K", "program": "dft", "known_error": "In our tests of r²SCAN on nine mostly stiff crystals without moments, the gap's dE/d ln V was on average 1.0 eV from the measured one and its dE/dP 7 meV per GPa, though a soft crystal's error per GPa can be many times that, and those tests say nothing of a magnet's slopes."}, "notes": ["The remaining notes are on the crystal's structure and ground state.", "r²SCAN can choose the wrong magnetic order, or give one to a crystal that really has none."], "caution": "Some of these results are doubtful; see the notes after them.", "values": {"gap_slope_with_pressure_meV_per_GPa": -85.3, "gap_slope_with_log_volume_eV": 0.71, "least_direct_gap_slope_with_log_volume_eV": 1.49, "log_moment_slope_with_log_volume": -0.01, "hydrostatic_bulk_modulus_GPa": 8.3}, "structure": {"cell": {"a": 6.642, "c": 7.526}, "sites": [["Ag", "3f", 0.5, 0, 0], ["Fe", "1b", 0, 0, 0.5], ["C", "6k", 0.2245, 0, 0.3431], ["N", "6k", 0.3471, 0, 0.2334]], "relaxed_in": "r²SCAN", "starting_structure": "a calculated one from the Materials Project"}, "ground_state": {"method": "r²SCAN", "program": "dft", "energy_above_hull_meV_per_atom": 436, "band_gap_eV": 0.62, "magnetic_order": "ferromagnetic", "kind_of_order_is_decided_in_this_method": false}, "notes_on_the_results": {"notes": ["With 2% less and more volume (steps of 0.02 in ln V), and the shape and atoms relaxed, in the same magnetic order, the pressure changes by +0.18 and −0.15 GPa, which is a bulk modulus of 8.3 GPa. Each 1% of volume changes a by 0.68% and c by −0.37%.", "The r²SCAN gap changes by −13 meV when squeezed and by +16 meV when stretched, so dE/d ln V is 0.71 eV and dE/dP is −85.3 meV per GPa.", "The least direct gap changes by −29 meV when squeezed and by +31 meV when stretched, so its dE/d ln V is 1.49 eV and its dE/dP is −179.6 meV per GPa.", "The integral of the spin density's size, which is 0.09 μB per atom, changes by +0.02% when squeezed and by −0.02% when stretched, so d ln m/d ln V is −0.01. The net moment doesn't change.", "A slope of under 1 eV in the volume is within the method's error, so even its sign is unsure.", "The remaining notes are on the crystal's structure and ground state.", "The magnetic order is undecided, since the lowest states are too close to rank with confidence.", "The gap depends on the order: in r²SCAN and on the same k-points, another state, with opposed spins and no net moment, has a gap that is 0.08 eV wider.", "A distortion to a lower symmetry strains the crystal by up to 1.4% and shifts atoms by up to 0.03 Å, which is averaged out in the structure that is given.", "Without a U, the gap in r²SCAN of a compound with moments on an open d shell can be several times too narrow."]}, "run_times": {"this_property": ["r²SCAN relaxation in a fixed cell, 9 runs (32 atoms, 75 k-points, spin-polarised): from 61 s (2 steps) to 2.2 min (5 steps) on 16 vCPUs (AMD EPYC), summing to 14 min.", "r²SCAN single point, 3 runs (16 atoms, 144 k-points, spin-polarised): 14 to 21 s each on 16 vCPUs (AMD EPYC), summing to 51 s.", "r²SCAN single point with band energies, 3 runs (16 atoms, 144 k-points, spin-polarised): from 19 s to 25 s (both of those: bands at 46 k-points) on 16 vCPUs (AMD EPYC), summing to 64 s.", "Together these used 4.2 vCPU-hours."]}}